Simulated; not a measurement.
{"formula": "CaFe2P2", "space_group": "I4/mmm", "property": "electron–phonon coupling and superconductivity", "method": {"name": "An attempt at harmonic phonons and their coupling to the electrons by linear response in r²SCAN, without spin–orbit coupling, and then at the isotropic Eliashberg equations, with an assumed μ* of 0.13, the conventional value (arXiv:cond-mat/9604124), which we take at the phonons' root mean square energy", "program": "dft", "known_error": "In our tests on 39 superconductors it gave 0.3 to 5.5 times the measured transition temperature, and typically 1.3 times, on 20 its λ was typically 1.5 times the value inferred from experiment, and a few metals that hardly superconduct, or don't, got transitions of up to 12 K."}, "notes": ["The remaining notes are on the crystal's structure and ground state.", "In square sheets of Fe in tetrahedra, r²SCAN gives moments that are too large, and often a gap. Real crystals with such sheets are mostly metals, with smaller moments or, as in FeSe and LiFeAs, no magnetic order.", "r²SCAN can give a metal moments that are too large, or that the real one lacks, and can choose the wrong order."], "caution": "Some of these results are doubtful; see the notes after them.", "values": {"electron_phonon_coupling_lambda": null, "superconducting_temperature_K": null}, "structure": {"cell": {"a": 3.79, "c": 11.166}, "sites": [["Ca", "2a", 0, 0, 0], ["Fe", "4d", 0, 0.5, 0.25], ["P", "4e", 0, 0, 0.3601]], "relaxed_in": "r²SCAN", "starting_structure": "a measured one from the Crystallography Open Database"}, "ground_state": {"method": "r²SCAN", "program": "dft", "energy_above_hull_meV_per_atom": 0, "magnetic_order": "antiferromagnetic"}, "notes_on_the_results": {"notes": ["No value is given. The ground state has moments, which a run in PBEsol didn't keep, and this calculation is of the crystal without them.", "The run for the linear response has 2.9 times as many states at the Fermi level as the ground state's, so its coupling could be that of another state. Relaxed again, its volume is 10.4% smaller and its cell's proportions change by 12%. The run's numbers follow all the same. They may be far off.", "The DFT code relaxed the crystal again in r²SCAN, where its volume is 10.4% smaller and its cell's proportions change by 12%. Linear response gave its harmonic phonons and their coupling to the electrons, on a mesh that stands for a supercell 11 Å wide. The electrons' smearing of 0.4 eV, with which the phonons were calculated, can hide a weak charge-density wave. For the sums over the Fermi surface, the phonons and their coupling were interpolated onto a much denser mesh.", "Coupling: λ = 0.19, with 0.33 states per eV per atom at r²SCAN's Fermi level. The phonons that couple have a logarithmic mean of 25.2 meV and a root mean square of 31.8 meV, so λ⟨ω²⟩ = 192 meV². That product goes inversely as the mass of the atoms that move, so it weighs light atoms most, and compares the strength of scattering only between crystals of like masses. The highest phonon is 53.6 meV.", "Phonons under 26.5 meV give half of λ. By wavevector, the 42% of the zone that couples most strongly gives half. The three lowest of the 15 branches give 39%. By the atoms that move, Ca gives 0.03, Fe gives 0.09 and P gives 0.07.", "Transition: the isotropic Eliashberg equations give none down to 0.1 K with an assumed repulsion of μ* = 0.13, or even 0.10.", "The coupling makes the electrons 1 + λ = 1.19 times as heavy, and with that their heat capacity over the temperature is γ = 4.62 mJ/(mol K²) per formula unit. The bands alone give a plasma energy of E = 3.6 eV and a Fermi speed of v = 0.46 × 10⁶ m/s, in the mean over directions. With no isotropic transition, no gap, penetration depth or coherence length is given.", "With an eighth of the points on the mesh for the Fermi surface, λ comes out within 1%. The full mesh's density of states is within 3% of the converged one. The phonons' own mesh wasn't refined. The phonons were calculated directly at none of the wavevectors that would double the primitive cell, so an instability there could be missed.", "The remaining notes are on the crystal's structure and ground state.", "Its volume ends 8% larger and its cell's c ends 12% longer than in the measured structure from which it began, which is beyond the usual error.", "In its magnetic order, a distortion strains the crystal by up to 1.3%, which is averaged out in the structure that is given."]}, "run_times": {"this_property": ["r²SCAN single point, 2 runs (5 atoms): 4 s (147 k-points) and 7 s (1,200 k-points) on 4 vCPUs (AMD EPYC).", "r²SCAN relaxation, 2 runs (5 atoms, 512 k-points): 6 s (2 steps) and 13 s (8 steps) on 4 vCPUs (AMD EPYC).", "r²SCAN DFPT electron–phonon coupling with its ground state, Boltzmann resistivity and Eliashberg equations (5 atoms, 9×9×9 k-mesh, 3×3×3 q-mesh, 22×22×22 fine k- and q-mesh): 20 min on 60 vCPUs (Intel Xeon).", "Together these used 20 vCPU-hours."]}}